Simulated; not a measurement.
{"formula": "SrNi2Ga2", "space_group": "P4/nmm", "property": "electric field gradients and quadrupole couplings", "method": {"name": "r²SCAN", "program": "our DFT code", "known_error": "In our tests on 74 crystals, 83 quadrupole couplings of various elements lay typically 10% from the measured ones, and within 25% four times in five, though small ones can be far off."}, "notes": ["The gradients are for atoms at rest. Vzz is the tensor's principal value of largest size. A coupling is the size of eQVzz/h, for the isotope's tabulated quadrupole moment Q (Stone, IAEA, INDC(NDS)-0833, 2021). A site's number counts its element's sites in the structure's order."], "caution": "Some of these results are doubtful; see the notes after them.", "values": {"sites": {"Sr": {"Vzz_1e21_V_per_m2": 0.66, "asymmetry": 0.0, "isotope": "87Sr", "quadrupole_coupling_size_MHz": 4.88, "highest_NQR_line_MHz": 0.813}, "Ni1": {"Vzz_1e21_V_per_m2": 1.85, "asymmetry": 0.0, "isotope": "61Ni", "quadrupole_coupling_size_MHz": 7.24, "highest_NQR_line_MHz": 3.62}, "Ni2": {"Vzz_1e21_V_per_m2": -0.52, "asymmetry": 0.0, "isotope": "61Ni", "quadrupole_coupling_size_MHz": 2.05, "highest_NQR_line_MHz": 1.02}, "Ga1": {"Vzz_1e21_V_per_m2": -1.07, "asymmetry": 0.0, "Vzz_axis": "along c", "isotope": "69Ga", "quadrupole_coupling_size_MHz": 4.43, "highest_NQR_line_MHz": 2.21}, "Ga2": {"Vzz_1e21_V_per_m2": -1.21, "asymmetry": 0.0, "Vzz_axis": "along c (towards a neighbouring Ni)", "isotope": "69Ga", "quadrupole_coupling_size_MHz": 5.01, "highest_NQR_line_MHz": 2.5}}}, "structure": {"origin_choice": 2, "cell": {"a": 4.253, "c": 9.731}, "sites": [["Sr", "2c", 0.25, 0.25, 0.2434], ["Ni", "2a", 0.75, 0.25, 0], ["Ni", "2c", 0.25, 0.25, 0.6265], ["Ga", "2b", 0.75, 0.25, 0.5], ["Ga", "2c", 0.25, 0.25, 0.8838]], "relaxed_in": "r²SCAN", "starting_structure": "a calculated one from the Open Quantum Materials Database"}, "ground_state": {"method": "r²SCAN", "program": "our DFT code", "energy_above_hull_meV_per_atom": 62, "magnetic_order": "none"}, "notes_on_the_results": {"notes": ["By Löwdin's projections, Ga1's p orbital along the axis of Vzz holds 0.80 electrons, and the two across it 0.72 each on average; Ga2's p orbital along the axis of Vzz holds 0.85 electrons, and the two across it 0.80 each on average. These counts move charge from anions to cations, so they compare only between sites with like neighbours, and to about 0.03 electron. In our tests an imbalance of under 0.2 electron followed the gradient poorly.", "The gradient at Ni1 and Ni2 is less sure than the known error says. In our repeats of gradients over 0.3 × 10²¹ V/m² that passed our other checks, our DFT code's and VASP's sizes differed by over a quarter at 17 of 48 sites of Ni and 12 of 44 of Ir, against 4% of all others.", "At Sr, Ni1 and Ni2, a coarser mesh of k-points may change the gradient by up to a quarter, or by 0.04 × 10²¹ V/m² where it is small.", "The remaining notes are on the crystal's structure and ground state.", "Another structure of this formula, one from Alexandria in space group Fddd, lies 31 meV per atom below the crystal."]}, "run_times": {"this_property": ["Our DFT code, r²SCAN single point with electric field gradients, 2 runs (10 atoms): 17 s (1,152 k-points) and 30 s (2,250 k-points) on 16 vCPUs (Intel Xeon).", "Our DFT code, r²SCAN single point (10 atoms, 486 k-points): 20 s on 4 vCPUs (AMD EPYC).", "Together these used 14 vCPU-minutes."]}}